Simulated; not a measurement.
{"formula": "Cs2SeS2", "space_group": "Cmc2_1", "property": "refractive index and optical absorption", "method": {"name": "r²SCAN+rVV10 by independent particles, moved to HSE06's gap, without excitons, local fields, phonons or spin–orbit coupling", "program": "dft", "known_error": "In our tests on 54 crystals with direct gaps over 1.2 eV, it missed the refractive index measured below the gap by 3% on average, while Abbe numbers were about a quarter too high, and absorption near the edge was often only half the measured."}, "notes": ["Local fields, which are strong in a molecule or a molecular ion, would lower the index most along its bonds, and can halve the birefringence.", "The onsets share the error of HSE06's gap. In our tests on 150 semiconductors to which it gave 1 to 4 eV, HSE06 missed the measured gap by 0.3 eV on average, and was up to about 1 eV too narrow in ionic ones.", "Coordinates of k are in the reciprocal axes of the conventional cell.", "The remaining notes are on the crystal's structure and ground state.", "The gap in r²SCAN+rVV10 is typically 20 to 30% too narrow, by our tests."], "structure": {"cell": {"a": 7.65, "b": 11.099, "c": 8.014}, "sites": [["Cs", "4a", 0, 0.0693, 0], ["Cs", "4a", 0, 0.4001, 0.2119], ["Se", "4a", 0, 0.2863, 0.6759], ["S", "8b", 0.2296, 0.3333, 0.8354]], "relaxed_in": "r²SCAN+rVV10", "starting_structure": "a calculated one, made by putting other elements into a structure from the Materials Project or the Crystallography Open Database and relaxing it with the learned potential PET-OMat"}, "values": {"refractive_index_at_long_wavelengths": 2.07, "electronic_permittivity": 4.29, "refractive_index_at_589_nm": 2.24, "refractive_index_at_589_nm_by_polarisation": {"along a": 2.44, "along b": 1.99, "along c": 2.27}, "birefringence_at_long_wavelengths": 0.339, "birefringence_at_589_nm": 0.453, "abbe_number": null, "onset_of_direct_absorption_at_1_per_μm_eV": 2.23, "onset_above_band_gap_eV": 0.09, "onset_of_direct_absorption_at_10_per_μm_eV": 3.18, "direct_absorption_at_589_nm_per_μm": 0, "efficiency_of_an_ideal_solar_cell_0.5_μm_thick_by_direct_absorption_percent": 16.8}, "ground_state": {"method": "r²SCAN+rVV10", "program": "dft", "energy_above_hull_meV_per_atom": 0, "magnetic_order": "none"}, "notes_on_the_results": {"notes": ["Every transition is moved up by 0.73 eV, which makes the least direct gap 2.16 eV, as in HSE06. That is also its band gap, to within 0.02 eV.", "The transition across r²SCAN+rVV10's least direct gap, at the zone-boundary point k = (0, 1, 0), is weak: its Kane energy 2|p|²/m is 0.18 eV, as a mean over polarisations (0.00 along a, 0.00 along b and 0.54 along c). The first transition at that point whose mean Kane energy is 1 eV or more lies 2.54 eV higher.", "Some polarisation reaches 1 per μm at 2.17 eV, and at 2.45 eV all of them do, a spread of 0.28 eV. By axis, it is first reached at 2.40 eV along a, 2.45 eV along b and 2.17 eV along c.", "Up to 9 eV, the mean ε₂, smoothed by 0.1 eV, has peaks of 2.8 at 4.4 eV, 5.2 at 6.8 eV and 5.3 at 7.7 eV.", "The mean index rises by 0.1264 from 656 to 486 nm, for an Abbe number of 9.8, which doesn't count, since the crystal absorbs at or near those wavelengths.", "Sunlight (AM1.5G) offers 11.6 mA/cm² above the band gap of 2.15 eV, of which a film 500 nm thick on a mirror, with no reflection at its front, absorbs 9.9. With only the radiative loss of a perfect absorber with that gap, a film's efficiency would be 16.8%."]}, "run_times": {"this_property": ["HSE06 single point with band energies (10 atoms, 48 k-points, bands at 4 k-points): 11 s on 16 vCPUs (AMD EPYC).", "r²SCAN+rVV10 single point with independent-particle optics (10 atoms, 48 k-points, 24-point k-mesh for the optics, 105 bands, k·p interpolation between the k-points): 65 s on 4 vCPUs (Intel Xeon).", "r²SCAN+rVV10 single point with independent-particle optics (10 atoms, 48 k-points, 1 k-point for the optics, 17 empty bands): 39 s on 4 vCPUs (Intel Xeon).", "Together these used 9.9 vCPU-minutes."]}}